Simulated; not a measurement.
{"formula": "TaPt3", "space_group": "P2_1/m", "property": "electric field gradients and quadrupole couplings", "method": {"name": "r²SCAN", "program": "dft", "known_error": "These runs use's own PAW data, which differ from the ground state's."}, "notes": ["The gradients are for atoms at rest. Vzz is the tensor's principal value of largest size. A coupling is the size of eQVzz/h, for the isotope's tabulated quadrupole moment Q (Stone, IAEA, INDC(NDS)-0833, 2021). A site's number counts its element's sites in the structure's order.", "Spin–orbit coupling is left out, which can move the gradients at and beside Ta and Pt. In our tests it moved some heavy elements' by next to nothing, and Bi's in Bi₂Se₃ by over half."], "caution": "Some of these results are doubtful; see the notes after them.", "values": {"sites": {"Ta1": {"Vzz_1e21_V_per_m2": 7.11, "asymmetry": 0.86, "isotope": "181Ta", "quadrupole_coupling_size_MHz": 545, "highest_NQR_line_MHz": 108}, "Ta2": {"Vzz_1e21_V_per_m2": 7.22, "asymmetry": 0.27, "isotope": "181Ta", "quadrupole_coupling_size_MHz": 553, "highest_NQR_line_MHz": 118}, "Pt1": {"Vzz_1e21_V_per_m2": -15.7, "asymmetry": 0.23, "Vzz_axis": "at 41° to its shortest bond (to Pt)"}, "Pt2": {"Vzz_1e21_V_per_m2": 14.9, "asymmetry": 0.74, "Vzz_axis": "along b (towards a neighbouring Ta)"}, "Pt3": {"Vzz_1e21_V_per_m2": -1.31, "asymmetry": 0.62, "Vzz_axis": "at 53° to its shortest bond (to Pt)"}, "Pt4": {"Vzz_1e21_V_per_m2": -4.59, "asymmetry": 0.37, "Vzz_axis": "at 14° to its shortest bond (to Pt)"}}}, "structure": {"cell": {"a": 4.893, "b": 5.564, "c": 9.324, "beta": 100.59}, "sites": [["Ta", "2e", 0.1213, 0.25, 0.3777], ["Ta", "2e", 0.2873, 0.25, 0.8728], ["Pt", "2e", 0.7077, 0.25, 0.1283], ["Pt", "2e", 0.8925, 0.25, 0.6244], ["Pt", "4f", 0.2088, 0.0014, 0.1227], ["Pt", "4f", 0.38, -0.0013, 0.6257]], "relaxed_in": "r²SCAN", "starting_structure": "a measured one from the Crystallography Open Database"}, "ground_state": {"method": "r²SCAN", "program": "dft", "energy_above_hull_meV_per_atom": 0, "magnetic_order": "none"}, "notes_on_the_results": {"notes": ["At Pt3, a coarser mesh of k-points changes the gradient by 9%.", "By Löwdin's projections in the DFT code, Pt1's d orbitals hold 9.00 electrons, and dxy + dx²−y² − (dxz + dyz)/2 − dz² is −0.06, with z along the axis of Vzz; Pt2's d orbitals hold 8.94 electrons, and dxy + dx²−y² − (dxz + dyz)/2 − dz² is +0.03, with z along the axis of Vzz; Pt4's d orbitals hold 8.90 electrons, and dxy + dx²−y² − (dxz + dyz)/2 − dz² is +0.01, with z along the axis of Vzz. These counts move charge from anions to cations, so they compare only between sites with like neighbours, and to about 0.03 electron. A positive imbalance makes Vzz more positive, but uneven p orbitals, which aren't counted, often outweigh it.", "The gradient at Pt1, Pt2, Pt3 and Pt4 is what is left of large parts that cancel.", "At Ta1 and Ta2, a coarser mesh of k-points may change the gradient by up to a quarter, or by 0.04 × 10²¹ V/m² where it is small.", "We haven't compared a gradient at Pt1, Pt2, Pt3 and Pt4 with measurement, so the known error doesn't cover it.", "Where the asymmetry is near 1, Vzz's sign and axis say little."]}, "run_times": {"this_property": ["r²SCAN single point with electric field gradients (16 atoms, 792 k-points): 73 s on 16 vCPUs (Intel Xeon).", "r²SCAN single point with electric field gradients on a coarser k-mesh as a check (16 atoms, 405 k-points): 2.4 min on 4 vCPUs (Intel Xeon).", "r²SCAN single point (16 atoms, 405 k-points): 38 s on 16 vCPUs (AMD EPYC).", "Together these used 39 vCPU-minutes."]}}